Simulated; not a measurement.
{"formula": "Co(C10H8N2)(C2O4)", "space_group": "C2", "property": "Bader charges", "method": {"name": "r²SCAN+rVV10, with Bader's analysis of the density", "program": "our DFT code", "known_error": "In our tests on over 100 crystals, our DFT code's and VASP's mean charges of an element differed by 0.01 e in the median, and by about 0.3 e at most, in perchlorates, where our DFT code's match a calculation with all the electrons."}, "notes": ["Sites are numbered by element in the order of the structure's list, and are given only where an element's atoms differ by 0.05 e or more.", "A Bader charge is not an oxidation state: in a salt it's usually smaller, and in an alloy it also counts how the atoms share the space.", "Our own script averages the atoms' charges, and gives any maximum of the density on a bond between two like atoms of a non-metal or metalloid to those atoms.", "The remaining notes are on the crystal's structure and ground state.", "Without a U, the gap in r²SCAN+rVV10 of a compound with moments on an open d shell can be several times too narrow.", "r²SCAN+rVV10 can choose the wrong magnetic order, or give one to a crystal that really has none."], "caution": "Some of these results are doubtful; see the notes after them.", "structure": {"cell": {"a": 15.517, "b": 5.387, "c": 10.79, "beta": 133.45}, "sites": [["N", "4c", 0.1863, 0, 0.187], ["H", "4c", 0.0835, 0.601, 0.7768], ["H", "4c", 0.0866, 0.4012, 0.3928], ["H", "4c", 0.1934, 0.9078, 0.3791], ["H", "4c", 0.1966, 0.093, 0.0122], ["Co", "2a", 0, 0.9991, 0], ["C", "4c", 0.001, 0.499, 0.0728], ["C", "4c", 0.0653, 0.5009, 0.5652], ["C", "4c", 0.1287, 0.554, 0.7361], ["C", "4c", 0.1305, 0.4478, 0.5225], ["C", "4c", 0.2468, 0.9497, 0.3509], ["C", "4c", 0.2485, 0.0512, 0.1456], ["O", "4c", 0.0021, 0.2917, 0.127], ["O", "4c", 0.0023, 0.7065, 0.1271]], "relaxed_in": "r²SCAN+rVV10", "starting_structure": "a measured one from the Crystallography Open Database"}, "values": {"mean_charges_e": null}, "ground_state": {"method": "r²SCAN+rVV10", "program": "our DFT code", "energy_above_hull_meV_per_atom": 207, "magnetic_order": "antiferromagnetic"}, "notes_on_the_results": {"notes": ["A run for this analysis departs from the ground state's: a moment differs by 1.63 μB. So one of the two isn't converged, or they are in different states. For that reason its figures, which follow, don't count as the crystal's values.", "Bader charges, in e, as each element's mean: N −1.31, H +0.11, Co +1.30, C +0.45 and O −1.24.", "Where an element's atoms differ, their charges by site are: C1 +1.72, C2 −0.01, C3 −0.03, C4 −0.03, C5 +0.52 and C6 +0.52.", "The atoms' regions have mean volumes, in Å³, of: N 13.1, H 6.2, Co 9.5, C 10.2 and O 16.0. They leave out 17% of the cell, where the density is under 0.001 electrons per bohr³.", "The remaining notes are on the crystal's structure and ground state.", "The crystal's structure is within 0.1 Å of space group I222.", "The crystal's relaxation began in space group Imm2 with 27 atoms in the primitive cell, and didn't keep that symmetry."]}, "run_times": {"this_property": ["Our DFT code, r²SCAN+rVV10 single point with Bader charges (54 atoms, 80 k-points, spin-polarised): 4.2 min on 16 vCPUs (AMD EPYC)."]}}